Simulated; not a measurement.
{"formula": "Sr2AlGeP", "space_group": "P2_1/m", "property": "point defect", "of": {"defect": "O on P's site"}, "method": {"name": "HSE06 supercell at one k-point, with the atoms held where r²SCAN+rVV10 left them after a search in PBEsol, and corrected for its size", "program": "VASP 6.6.1, with our DFT code for the band gap and the permittivities, and pydefect 0.10.1 for the correction"}, "notes": ["Charges from +1 to −1 were calculated, in a supercell of 50 atoms whose images lie 10.9 Å apart. There, at one mean-value k-point, away from Γ, VASP relaxed nine defect structures with PBEsol, and then, with r²SCAN+rVV10, the best at each charge that the defect held. A relaxation stops, often at its first step in the second functional, once it is predicted to gain under 4 meV more in the first or 8 meV in the second, and that gain is counted. One that runs out of steps may have up to 50 meV left. The size correction (after Kumagai and Oba) uses a static permittivity of 17 to 22 by axis.", "Only the nearest neighbours are listed, so longer bonds may be left out.", "A shallow level's depth isn't the hybrid's own, since the model takes its mass and permittivity from the study in r²SCAN."], "caution": "Some of these results are doubtful; see the notes after them.", "values": {"host_band_gap_eV": 0.68, "stable_charges": [1, 0], "transition_levels": [{"charges": "+1/0", "above_valence_band_eV": 0.67, "below_conduction_band_eV": 0.02, "kind": "shallow donor"}]}, "structure": {"cell": {"a": 7.521, "b": 4.246, "c": 9.296, "beta": 107.16}, "sites": [["Sr", "2e", 0.176, 0.25, 0.4004], ["Sr", "2e", 0.2295, 0.25, 0.9625], ["Al", "2e", 0.5078, 0.25, 0.7311], ["Ge", "2e", 0.6812, 0.25, 0.3031], ["P", "2e", 0.8235, 0.25, 0.8238]], "relaxed_in": "r²SCAN+rVV10", "starting_structure": "a calculated one from the Alexandria database"}, "ground_state": {"method": "r²SCAN+rVV10", "program": "our DFT code", "energy_above_hull_meV_per_atom": 47, "magnetic_order": "none"}, "notes_on_the_results": {"notes": ["VASP then ran HSE06 on two of the defect's structures and on the perfect cell, with the atoms held. Those are the states that were stable in r²SCAN or might become so, and the hybrid hasn't tested any other charge. The valence-band top is the perfect cell's highest level, moved by r²SCAN's step from its k-point to the true top, and the gap of 0.7 eV is HSE06's by our DFT code.", "As the Fermi level rises through the gap, the defect's charge goes from +1 to 0. (+1/0) is shallow: no deeper state of its electron was found, and a hydrogen-like model with a calculated band mass of 0.44 free-electron masses binds it by roughly 0.016 eV. No negative state was found to be stable in the gap.", "Counting from the valence-band top, the study from r²SCAN+rVV10's energies, in the same gap, has (+1/0) shallow, about 0.016 eV from the conduction-band bottom by a hydrogen-like model.", "At a charge of +1, it has 1 Al at 1.79 Å and 5 Sr at 2.73 to 3.13 Å, where P had 1 Al at 2.27 Å and 5 Sr at 2.94 to 3.01 Å, and lies 0.3 Å off the site.", "In HSE06 some of the charge is in a band at a charge of 0, so that state is left out.", "At a charge of −1 the extra electrons spread widely from each of the search's usual starting structures that settled in PBEsol, whose conduction band lies too low. So three distorted starting structures were relaxed again at a k-point where that band lies 0.36 eV higher. None gave a settled structure with those electrons localised in the gap. A DX centre isn't ruled out.", "These further numbers aren't settled. A state at a charge of 0 isn't counted, since some of the charge is in a band. If it is counted, then by HSE06's own states, at +1 and 0, (+1/0) lies 0.04 eV below the conduction-band bottom. The energy of so spread an electron depends on the cell. At its one k-point, the perfect crystal's lowest empty level lies 0.15 eV above the conduction-band bottom, and the electron gains up to 0.09 eV by exchange with itself.", "The remaining notes are on the crystal's structure and ground state.", "In r²SCAN+rVV10, a gap as narrow as this crystal's is often half the real one, or less."], "on_the_method": {"known_error": "Twenty donors' levels were 0.13 eV from measured ones on average, but the eight deeper than 0.1 eV were 0.3 off and the worst 1.2."}}, "run_times": {"this_property": ["Our DFT code, r²SCAN single point, 2 runs (10 atoms): 9 s (36 k-points) and 24 s (144 k-points) on 4 vCPUs (AMD EPYC).", "Our DFT code, r²SCAN single point with band energies (10 atoms, 84 k-points, bands at 142 k-points): 16 s on 16 vCPUs (AMD EPYC).", "Our DFT code, r²SCAN single point with band energies, 3 runs (10 atoms, 84 k-points): from 18 s to 19 s (both of those: bands at 30 k-points) on 4 vCPUs (AMD EPYC), summing to 55 s.", "Our DFT code, HSE06 single point with band energies (10 atoms, 48 k-points, bands at 4 k-points): 1.9 min on 16 vCPUs (Intel Xeon).", "Our DFT code, r²SCAN single point with band energies (10 atoms, 72 k-points, bands at 4 k-points): 12 s on 4 vCPUs (Intel Xeon).", "Our DFT code, r²SCAN DFPT Γ-point phonons, permittivity and Born charges with their ground state (10 atoms, 84 k-points, 360-point k-mesh for the density and further k-points of its own for the field's response): 4.4 min on 16 vCPUs (Intel Xeon).", "pydefect, finite-size charge corrections, 9 runs: 2 to 4 s each on 4 vCPUs, summing to 20 s.", "Its runs, timed or not, include those on the perfect crystal, and the semilocal search for the defect's structures."]}}